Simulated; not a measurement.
{"formula": "InAl3As4", "space_group": "P-43m", "property": "point defect", "of": {"defect": "As on Al's site"}, "method": {"name": "r²SCAN supercell at one k-point, searched from several starting structures in PBEsol, corrected for its size, and set against HSE06's band edges, with the energies of the states that are stable or nearly so from a larger supercell of 96 atoms", "program": "VASP 6.6.1, with our DFT code for the band edges and the permittivity, and pydefect 0.10.1 for the correction", "known_error": "This sort of defect wasn't checked systematically, but donors' levels deeper than 0.1 eV were 0.4 eV from measured ones on average, and anion vacancies' 0.6 eV; formation energies were 0.5 eV off for Schottky and Frenkel pairs, nearly all in halides, and a like calculation of neutral oxygen vacancies was 0.8 eV off; those tests had no larger supercell."}, "notes": ["The remaining notes are on the crystal's structure and ground state.", "The gap in r²SCAN is typically 20 to 30% too narrow, by our tests."], "caution": "Some of these results are doubtful; see the notes after them.", "structure": {"cell": {"a": 5.78}, "sites": [["In", "1a", 0, 0, 0], ["Al", "3c", 0, 0.5, 0.5], ["As", "4e", 0.2606, 0.2606, 0.2606]], "relaxed_in": "r²SCAN", "starting_structure": "an ordered model of a disordered alloy, made by putting other elements into a structure from the Materials Project or the Crystallography Open Database and relaxing it with the learned potential PET-OMat"}, "values": {"host_band_gap_eV": 2.18, "stable_charges": [2, 1, 0, -1, -2], "transition_levels": [{"charges": "+2/+1", "above_valence_band_eV": 0.49, "below_conduction_band_eV": 1.69}, {"charges": "+1/0", "above_valence_band_eV": 0.95, "below_conduction_band_eV": 1.22}, {"charges": "0/-1", "above_valence_band_eV": 2.04, "below_conduction_band_eV": 0.14}, {"charges": "-1/-2", "above_valence_band_eV": 2.15, "below_conduction_band_eV": 0.03}], "formation_energy_with_fermi_level_at_valence_band_top_eV": {"+2": 0.02, "+1": 0.52, "0": 1.47, "-1": 3.51, "-2": 5.67}, "formation_energy_with_fermi_level_in_mid_gap_eV": 1.47, "growth_for_these_energies": {"favours_the_defect": "most", "chemical_potentials_from_elements_at_0_K_eV": {"As": 0.0, "Al": -1.25}, "in_equilibrium_with": ["the phases into which the crystal would decompose, in its place", "elemental As", "solid InAs from the Materials Project"]}, "opposite_growth": {"chemical_potentials_from_elements_at_0_K_eV": {"As": -0.78, "Al": -0.47}, "in_equilibrium_with": ["the phases into which the crystal would decompose, in its place", "elemental In", "solid AlAs from the Materials Project"], "adds_to_formation_energy_eV": 1.56}, "unpaired_electrons": {"+2": 0, "+1": 1, "0": 0, "-1": 1, "-2": 0}, "capture_of_a_carrier": {"charge_before": 1, "captures": "electron", "zero_phonon_line_eV": 1.22, "relaxation_energy_eV": 0.18, "mean_phonon_energy_meV": 30, "huang_rhys_factor": 6.0, "classical_barrier_to_nonradiative_capture_eV": 1.55, "emission_peak_if_radiative_eV": 1.05, "emission_width_at_300_K_eV": 0.24}}, "ground_state": {"method": "r²SCAN", "program": "our DFT code", "energy_above_hull_meV_per_atom": 11, "magnetic_order": "none"}, "notes_on_the_results": {"notes": ["Charges from +2 to −2 were calculated, in a supercell of 48 atoms whose images lie 10.0 Å apart. There, at one mean-value k-point, away from Γ, VASP relaxed 15 defect structures with PBEsol, and then, with r²SCAN, the best at each charge that the defect held. A relaxation stops, often at its first step in the second functional, once it is predicted to gain under 4 meV more in the first or 8 meV in the second, and that gain is counted. One that runs out of steps may have up to 50 meV left. The size correction (after Kumagai and Oba) uses a static permittivity of 11.2.", "Aligned by the mean electrostatic potential, HSE06's valence-band top lies 0.21 eV below r²SCAN's, and its conduction-band bottom 0.08 eV above r²SCAN's, whose gap is 1.88 eV with the supercell's settings. Unless it is said below, a deep level stays put while those edges move, so its depth changes by that edge's shift.", "With r²SCAN, VASP also relaxed the states that are stable or nearly so in a larger supercell, of 96 atoms whose images lie 14.2 Å apart, and corrected them likewise. That changed their energies by 0.00 eV at +2, −0.02 eV at +1, −0.03 eV at 0, −0.06 eV at −1 and +0.02 eV at −2. The results include those changes, while the structures, the relaxation that follows a capture and any other state's energy are the first cell's. Counting from the valence-band top, the first cell alone gave (+2/+1) at 0.51 eV; (+1/0) at 0.96 eV; (0/−2) at 2.07 eV.", "At a charge of +2, it has 4 As at 2.49 Å, where Al had 4 As at 2.47 Å. At a charge of +1, with one unpaired electron and 80% of the atoms' spin on five As, it has 4 As at 2.55 Å, where Al had 4 As at 2.47 Å. At a charge of 0, it has 4 As at 2.59 to 2.62 Å, where Al had 4 As at 2.47 Å. At a charge of −1, with one unpaired electron and 60% of the atoms' spin on two As, it has 3 As at 2.50 to 2.62 Å, where Al had 4 As at 2.47 Å (of which 1 As is now 3.42 Å away), and lies 1.1 Å off the site. At a charge of −2, it has 3 As at 2.51 to 2.73 Å, where Al had 4 As at 2.47 Å (of which 1 As is now 3.25 Å away), and lies 0.9 Å off the site.", "These energies put the crystal 11 meV per atom above its competing phases of other formulas, which is within the functional's error, so it is taken as level with them, which narrows the chemical potentials' range or fixes them.", "At a charge of +1 the defect can capture an electron from the conduction-band bottom, which frees 1.22 eV. The atoms then move, by 1.8 amu^½ Å in mass-weighted distance, and give 0.18 eV to phonons, so the emission peaks at 1.05 eV. Of that relaxation, 0.04 eV is the correction for the cell's size, mostly for the ions' polarisation beyond it. The motion and its forces are only those within the cell. By the forces that set off that motion, the phonons' mean energy is 30 meV, and so the Huang–Rhys factor is 6.0. That makes the band 0.17 eV wide at half its height in the cold, and 0.24 eV at 300 K. The two states' parabolas cross 1.5 eV up, which is the classical barrier to capture without light. Any error in HSE06's gap passes into these energies. Stiff modes rule the phonons' mean energy, so the Huang–Rhys factor is a lower bound. In our tests in GaN, this method's emission peaks were 0.15 to 0.9 eV too low.", "That near the conduction-band bottom, and at so high a charge, (−1/−2) may not lie in the gap at all, given the error of the correction for the cell's size.", "The level (−1/−2) lies inside r²SCAN's own conduction band, and would leave the gap if it moved with that edge to HSE06's. The charge −1 is stable by only 0.05 eV, which is within this method's error, so it may not be stable at all. Only the nearest neighbours are listed, so longer bonds may be left out."]}, "run_times": {"this_property": ["Our DFT code, r²SCAN single point (8 atoms, 54 k-points): 5 s on 4 vCPUs (AMD EPYC).", "Our DFT code, HSE06 single point (8 atoms, 54 k-points): 14 s on 16 vCPUs (AMD EPYC).", "Our DFT code, r²SCAN single point with band energies (8 atoms, 5×5×5 k-mesh, bands at 4 k-points): 5 s on 4 vCPUs (AMD EPYC).", "Our DFT code, r²SCAN DFPT Γ-point phonons, permittivity and Born charges with their ground state (8 atoms, 5×5×5 k-mesh, further k-points of its own for the field's response): 29 s on 16 vCPUs (AMD EPYC).", "pydefect, finite-size charge corrections, 19 runs: 2 to 3 s each on 4 vCPUs (AMD EPYC), summing to 41 s.", "Its runs, timed or not, include those on the perfect crystal, and any on an element, but not those behind its hull of competing phases."]}}